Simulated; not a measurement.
{"formula": "HfTi5Al3", "space_group": "P6_3/mcm", "property": "plasma frequency and Fermi velocity", "method": {"name": "r²SCAN", "program": "The DFT code and BoltzTraP2 26.3.1", "known_error": "In our tests on 28 metals, its plasma frequencies missed the measured ones by 13% in the median and were mostly too high, most of all in the magnets Fe and FeSn, at 1.7 and 2.6 times the measured."}, "notes": ["BoltzTraP2 interpolated the bands from 171 irreducible k-points. The sums over the Fermi surface are at 300 K, without spin–orbit coupling. The plasma frequency is Drude's, unscreened. All electrons are taken to have one mean free path λ, which isn't calculated. Correlations that make electrons heavier are left out.", "These are the figures of the magnetic order that is given, and can change much with that order."], "caution": "The crystal's structure or ground state is in some doubt; see the notes after the results.", "structure": {"cell": {"a": 7.942, "c": 5.635}, "sites": [["Hf", "2b", 0, 0, 0], ["Ti", "4d", "1/3", "2/3", 0], ["Ti", "6g", 0.3385, 0, 0.25], ["Al", "6g", 0.6666, 0, 0.25]], "relaxed_in": "r²SCAN", "starting_structure": "a calculated one from the Alexandria database"}, "values": {"plasma_frequency_eV": 2.34, "rms_fermi_velocity_1e5_m_per_s": 1.86, "resistivity_times_mean_free_path_1e-16_ohm_m2": 19.1, "lowest_plasma_frequency_eV": 1.97, "highest_plasma_frequency_eV": 2.94, "resistivity_times_mean_free_path_along_best_axis_1e-16_ohm_m2": 11.6, "resistivity_times_mean_free_path_along_worst_axis_1e-16_ohm_m2": 28.2}, "ground_state": {"method": "r²SCAN", "program": "dft", "energy_above_hull_meV_per_atom": 35, "magnetic_order": "antiferromagnetic"}, "notes_on_the_results": {"notes": ["The plasma frequency is 1.97 eV in the ab plane and 2.94 along c, with a root mean square of 2.34. On their own k-mesh, these sums have 1.03 states per eV and atom at the Fermi level.", "The resistivity times λ is 28.2 × 10⁻¹⁶ Ω m² in the ab plane and 11.6 along c, with a harmonic mean of 19.1.", "The remaining notes are on the crystal's structure and ground state.", "DFT often gives a metal weak moments that the real one lacks, so this one's may not be real."]}, "run_times": {"this_property": ["r²SCAN single point with band energies, 5 runs (18 atoms, 441 k-points, spin-polarised): from 44 s (bands at 35 k-points) to 1.7 min (bands at 320 k-points) on 16 vCPUs (AMD EPYC), summing to 5.4 min.", "BoltzTraP2, band interpolation and Boltzmann transport, 3 runs (18 atoms, 20 bands): from 5 s (84 irreducible k-points) to 7 s (171 irreducible k-points) on 4 vCPUs (AMD EPYC), summing to 18 s.", "Together these used 88 vCPU-minutes."]}}